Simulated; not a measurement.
{"formula": "ErFeO3", "space_group": "Pnma", "property": "infrared spectrum", "method": {"name": "r²SCAN+U (U = 2.5 eV on Fe), from the harmonic vibrations at Γ and the Born charges, with those charges from Berry phases, and with the electronic permittivity in HSE06", "program": "our DFT code", "known_error": "In our tests of r²SCAN on 200 measured infrared and Raman lines of 41 crystals, half of the frequencies were within 1.6% and nine in ten within 7%, soft ones worst, but no intensity was compared with a measurement; none of those tests used our PAW files with 4f in the core or was on a magnet."}, "notes": ["In our tests HSE06's electronic permittivity was 5% below the measured one in MnO, and 7 to 25% below PBEsol+U's in four oxides.", "By symmetry, the optical modes are 7Ag + 5B1g + 7B2g + 5B3g, seen in Raman spectra alone; 9B1u + 7B2u + 9B3u, seen in infrared spectra alone; and 8Au, seen in neither.", "Only a few kinds of bond are examined in naming a mode's motion, so it may also stretch others.", "The lines are at their harmonic, transverse frequencies. Stability away from Γ wasn't calculated. Intensities are areas, averaged over directions and for a mole of the formula as it's written. A relative one has the largest as 100, and is null where symmetry forbids the line. Brackets give the direction of the field that is absorbed. Only the main shares of the kinetic energy are given.", "The remaining notes are on the crystal's structure and ground state.", "Er is calculated as trivalent, with its 4f electrons held in the core, so their moment and levels are left out. Its PAW file is pslibrary's, regenerated with an added f projector that was set by agreement with VASP.", "In our tests on oxides, the gap in r²SCAN with a U missed measured ones by 0.5 eV on average, and was about as often too wide as too narrow.", "r²SCAN+U can choose the wrong magnetic order, or give one to a crystal that really has none."], "values": {"infrared_active_lines": 25, "strongest_line_cm-1": 324, "its_intensity_km_per_mol": 933, "total_intensity_km_per_mol": 4877, "highest_polar_longitudinal_frequency_cm-1": 675, "lines": [{"frequency_cm-1": 75, "symmetry": "Au", "relative_intensity": null, "raman_active": false, "kinetic_energy": "Er 78%"}, {"frequency_cm-1": 102, "symmetry": "B3u (∥ a)", "relative_intensity": 0, "raman_active": false, "kinetic_energy": "Er 82%, Fe 16%"}, {"frequency_cm-1": 110, "symmetry": "B2g", "relative_intensity": null, "raman_active": true, "kinetic_energy": "Er 97%"}, {"frequency_cm-1": 113, "symmetry": "Ag", "relative_intensity": null, "raman_active": true, "kinetic_energy": "Er 98%"}, {"frequency_cm-1": 115, "symmetry": "B1u (∥ c)", "relative_intensity": 0, "raman_active": false, "kinetic_energy": "Er 81%, Fe 16%"}, {"frequency_cm-1": 117, "symmetry": "B3g", "relative_intensity": null, "raman_active": true, "kinetic_energy": "Er 94%"}, {"frequency_cm-1": 130, "symmetry": "B1g", "relative_intensity": null, "raman_active": true, "kinetic_energy": "Er 84%, O 16%"}, {"frequency_cm-1": 136, "symmetry": "Ag", "relative_intensity": null, "raman_active": true, "kinetic_energy": "Er 91%"}, {"frequency_cm-1": 150, "symmetry": "B2u (∥ b)", "relative_intensity": 28, "raman_active": false, "kinetic_energy": "O 57%, Er 26%, Fe 17%"}, {"frequency_cm-1": 161, "symmetry": "Au", "relative_intensity": null, "raman_active": false, "kinetic_energy": "Fe 53%, O 31%, Er 16%"}, {"frequency_cm-1": 163, "symmetry": "B2g", "relative_intensity": null, "raman_active": true, "kinetic_energy": "Er 99%"}, {"frequency_cm-1": 168, "symmetry": "B2u (∥ b)", "relative_intensity": 0, "raman_active": false, "kinetic_energy": "Fe 85%"}, {"frequency_cm-1": 177, "symmetry": "B1u (∥ c)", "relative_intensity": 20, "raman_active": false, "kinetic_energy": "O 35%, Er 34%, Fe 31%"}, {"frequency_cm-1": 197, "symmetry": "B3u (∥ a)", "relative_intensity": 2, "raman_active": false, "kinetic_energy": "Fe 57%, Er 33%"}, {"frequency_cm-1": 204, "symmetry": "Au", "relative_intensity": null, "raman_active": false, "kinetic_energy": "Fe 91%"}, {"frequency_cm-1": 238, "symmetry": "Au", "relative_intensity": null, "raman_active": false, "kinetic_energy": "O 57%, Fe 43%"}, {"frequency_cm-1": 241, "symmetry": "B3u (∥ a)", "relative_intensity": 40, "raman_active": false, "kinetic_energy": "O 49%, Fe 49%"}, {"frequency_cm-1": 257, "symmetry": "B1g", "relative_intensity": null, "raman_active": true, "kinetic_energy": "O 90%"}, {"frequency_cm-1": 259, "symmetry": "B1u (∥ c)", "relative_intensity": 47, "raman_active": false, "kinetic_energy": "Fe 74%, O 23%"}, {"frequency_cm-1": 264, "symmetry": "B2u (∥ b)", "relative_intensity": 41, "raman_active": false, "kinetic_energy": "Fe 74%, O 25%"}, {"frequency_cm-1": 273, "symmetry": "Ag", "relative_intensity": null, "raman_active": true, "kinetic_energy": "O 91%"}, {"frequency_cm-1": 287, "symmetry": "B1u (∥ c)", "relative_intensity": 28, "raman_active": false, "kinetic_energy": "Fe 58%, O 39%"}, {"frequency_cm-1": 301, "symmetry": "B3u (∥ a)", "relative_intensity": 0, "raman_active": false, "kinetic_energy": "O 48%, Fe 39%"}, {"frequency_cm-1": 311, "symmetry": "Au", "relative_intensity": null, "raman_active": false, "kinetic_energy": "Fe 81%, O 17%"}, {"frequency_cm-1": 314, "symmetry": "B2u (∥ b)", "relative_intensity": 4, "raman_active": false, "kinetic_energy": "Fe 84%"}, {"frequency_cm-1": 318, "symmetry": "B3g", "relative_intensity": null, "raman_active": true, "kinetic_energy": "O 94%"}, {"frequency_cm-1": 324, "symmetry": "B3u (∥ a)", "relative_intensity": 100, "raman_active": false, "kinetic_energy": "Fe 52%, O 47%", "motion": "stretches Fe–O"}, {"frequency_cm-1": 330, "symmetry": "B2g", "relative_intensity": null, "raman_active": true, "kinetic_energy": "O 98%"}, {"frequency_cm-1": 339, "symmetry": "B1u (∥ c)", "relative_intensity": 0, "raman_active": false, "kinetic_energy": "O 44%, Fe 44%"}, {"frequency_cm-1": 346, "symmetry": "Ag", "relative_intensity": null, "raman_active": true, "kinetic_energy": "O 100%"}, {"frequency_cm-1": 350, "symmetry": "B3u (∥ a)", "relative_intensity": 0, "raman_active": false, "kinetic_energy": "O 54%, Fe 40%"}, {"frequency_cm-1": 362, "symmetry": "B2g", "relative_intensity": null, "raman_active": true, "kinetic_energy": "O 98%"}, {"frequency_cm-1": 362, "symmetry": "B1u (∥ c)", "relative_intensity": 21, "raman_active": false, "kinetic_energy": "O 59%, Fe 37%", "motion": "stretches Fe–O"}, {"frequency_cm-1": 365, "symmetry": "B2u (∥ b)", "relative_intensity": 67, "raman_active": false, "kinetic_energy": "O 85%", "motion": "stretches Fe–O"}, {"frequency_cm-1": 367, "symmetry": "B1g", "relative_intensity": null, "raman_active": true, "kinetic_energy": "O 98%"}, {"frequency_cm-1": 376, "symmetry": "Au", "relative_intensity": null, "raman_active": false, "kinetic_energy": "O 82%, Fe 16%", "motion": "stretches Fe–O"}, {"frequency_cm-1": 424, "symmetry": "B1u (∥ c)", "relative_intensity": 45, "raman_active": false, "kinetic_energy": "O 83%, Fe 16%", "motion": "stretches Fe–O"}, {"frequency_cm-1": 428, "symmetry": "Ag", "relative_intensity": null, "raman_active": true, "kinetic_energy": "O 100%", "motion": "stretches Fe–O"}, {"frequency_cm-1": 429, "symmetry": "B3g", "relative_intensity": null, "raman_active": true, "kinetic_energy": "O 100%", "motion": "stretches Fe–O"}, {"frequency_cm-1": 437, "symmetry": "B1g", "relative_intensity": null, "raman_active": true, "kinetic_energy": "O 100%", "motion": "stretches Fe–O"}, {"frequency_cm-1": 443, "symmetry": "Ag", "relative_intensity": null, "raman_active": true, "kinetic_energy": "O 98%"}, {"frequency_cm-1": 447, "symmetry": "B3u (∥ a)", "relative_intensity": 32, "raman_active": false, "kinetic_energy": "O 88%", "motion": "stretches Fe–O"}, {"frequency_cm-1": 477, "symmetry": "B3g", "relative_intensity": null, "raman_active": true, "kinetic_energy": "O 100%"}, {"frequency_cm-1": 487, "symmetry": "Au", "relative_intensity": null, "raman_active": false, "kinetic_energy": "O 94%", "motion": "stretches Fe–O"}, {"frequency_cm-1": 502, "symmetry": "B2u (∥ b)", "relative_intensity": 2, "raman_active": false, "kinetic_energy": "O 96%", "motion": "stretches Fe–O"}, {"frequency_cm-1": 503, "symmetry": "B2g", "relative_intensity": null, "raman_active": true, "kinetic_energy": "O 99%"}, {"frequency_cm-1": 509, "symmetry": "Ag", "relative_intensity": null, "raman_active": true, "kinetic_energy": "O 100%"}, {"frequency_cm-1": 529, "symmetry": "B2u (∥ b)", "relative_intensity": 18, "raman_active": false, "kinetic_energy": "O 98%", "motion": "stretches Fe–O"}, {"frequency_cm-1": 530, "symmetry": "B1u (∥ c)", "relative_intensity": 2, "raman_active": false, "kinetic_energy": "O 99%"}, {"frequency_cm-1": 535, "symmetry": "Au", "relative_intensity": null, "raman_active": false, "kinetic_energy": "O 98%", "motion": "stretches Fe–O"}, {"frequency_cm-1": 536, "symmetry": "B3u (∥ a)", "relative_intensity": 13, "raman_active": false, "kinetic_energy": "O 97%", "motion": "stretches Fe–O"}, {"frequency_cm-1": 549, "symmetry": "B3u (∥ a)", "relative_intensity": 0, "raman_active": false, "kinetic_energy": "O 85%"}, {"frequency_cm-1": 557, "symmetry": "B2g", "relative_intensity": null, "raman_active": true, "kinetic_energy": "O 100%"}, {"frequency_cm-1": 566, "symmetry": "B1u (∥ c)", "relative_intensity": 11, "raman_active": false, "kinetic_energy": "O 98%", "motion": "stretches Fe–O"}, {"frequency_cm-1": 607, "symmetry": "B1g", "relative_intensity": null, "raman_active": true, "kinetic_energy": "O 98%", "motion": "stretches Fe–O"}, {"frequency_cm-1": 635, "symmetry": "B2g", "relative_intensity": null, "raman_active": true, "kinetic_energy": "O 100%", "motion": "stretches Fe–O"}, {"frequency_cm-1": 655, "symmetry": "B3g", "relative_intensity": null, "raman_active": true, "kinetic_energy": "O 100%", "motion": "stretches Fe–O"}]}, "structure": {"cell": {"a": 5.575, "b": 7.587, "c": 5.23}, "sites": [["Er", "4c", 0.0716, 0.25, 0.4789], ["Fe", "4a", 0, 0, 0], ["O", "4c", 0.4555, 0.25, 0.6194], ["O", "8d", 0.1941, 0.561, 0.6907]], "relaxed_in": "r²SCAN+U (U = 2.5 eV on Fe)", "starting_structure": "a measured one from the Crystallography Open Database"}, "ground_state": {"method": "r²SCAN+U", "program": "our DFT code", "energy_above_hull_meV_per_atom": 0, "magnetic_order_without_4f_moments": "antiferromagnetic"}, "notes_on_the_results": {"notes": ["The Born charges, as means over directions and each element's atoms, are 3.81 for Er, 3.94 for Fe and −2.58 for O. A line's dipole needn't follow from the mean Born charges, since their principal values run from −3.31 to −1.90 for O."]}, "run_times": {"this_property": ["Our DFT code, r²SCAN+U finite-difference Γ-point phonons with their ground state (20 atoms, 72 k-points, spin-polarised): 11 min on 16 vCPUs (AMD EPYC).", "Our DFT code, r²SCAN+U single point with Berry-phase polarisation, 18 runs (20 atoms, 144 k-points, spin-polarised): 18 to 58 s each on 16 vCPUs (AMD EPYC), summing to 12 min.", "Our DFT code, HSE06 single point (20 atoms, 24 k-points, spin-polarised): 2.9 min on 16 vCPUs (AMD EPYC).", "Our DFT code, HSE06 DFPT permittivity and Born charges with their ground state (20 atoms, 24 k-points, spin-polarised): 11 min on 32 vCPUs (AMD EPYC).", "Together these used 13 vCPU-hours."]}}